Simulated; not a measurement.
{"subject": "Zn₂SnO₄ with H on 1.56% of the O sites (7.7×10²⁰ cm⁻³)", "series": ["Dopants on 1.56% of the O sites of Zn₂SnO₄ (7.7×10²⁰ cm⁻³)", "H on O in Zn₂SnO₄"], "host": {"name": "Zn₂SnO₄", "space_group": "P4_122", "conventional_vectors_ang": {"a": [6.133, 0.0, 0.0], "b": [0.0, 6.133, 0.0], "c": [0.0, 0.0, 8.615]}, "about": "Its lattice was relaxed beforehand in our DFT code, with r²SCAN. It's an inverse spinel with its octahedral Zn and Sn ordered.", "conduction_edge_at": "Γ", "valence_edge_at": "0.56 of the way from Γ to Z"}, "cell": {"about": "One neutral dopant in a periodic cell with the undoped lattice, so the dopants form an ordered array, all of them substitutional, with no pairs, clusters or compensating defects. It doesn't show whether so much can be dissolved, or how much of it would be active in a real sample. In particular, one neutral dopant can't form a negative DX centre by taking another's electron.", "formula": "Zn32Sn16O63H", "nearest_dopants_apart_ang": 12.2, "vectors_ang": [[6.133, 6.133, 8.615], [6.133, -6.133, -8.615], [-6.133, 6.133, -8.615]]}, "structure": {"method": "r²SCAN in VASP 6.6.1 (our patched build), on a k-mesh of 3×3×3, through Γ, with our own optimiser. PBEsol first relaxed 12 starts with no symmetry in a cell of 56 atoms: the dopant on each of the 2 distinct sites, and on the best one or two, with its neighbours moved out or in, with a bond broken in either of two ways, and shaken. r²SCAN then relaxed the lowest few there, each with the symmetry that it nearly had, and the best once more with no symmetry and a bond stretched. The lowest, and up to three others that might be lower at this concentration, were then relaxed in this cell. A form with less symmetry is taken only if it's lower by about 0.03 eV. In r²SCAN, a dopant whose valence differs from the replaced atom's began with a moment, and unless one is given lost it, or was lower without it. A hybrid's own relaxation, which wasn't run, might trap a carrier that this leaves free.", "site": "O 8d, beside 3 Zn and 1 Sn", "point_group": "1", "keeps_the_site's_symmetry": true, "dopant's_move_ang": 0.28, "bonds_ang": ["Zn 1.939", "Sn 1.948", "Zn 2.365", "Zn 2.547"], "the_replaced_atom's_bonds_ang": ["Zn 1.973", "Sn 2.035", "Zn 2.049", "Zn 2.109"], "atoms_near_the_dopant_ang": ["H 0.000 0.000 0.000", "Zn -1.661 -0.130 -0.993", "Sn 1.401 1.345 0.156", "Zn 1.524 -1.795 0.217", "Zn 0.052 -0.341 2.524", "O 0.036 2.839 0.118", "O 1.561 1.486 -1.901", "O 2.872 -0.161 0.251", "O 1.504 1.170 2.228", "O 1.565 -1.748 -1.872", "O -1.572 1.509 -2.068", "O -1.521 1.198 2.410", "O -1.551 -1.756 -2.024", "O 1.554 -1.636 2.255", "O -3.181 -0.115 0.251", "O -1.503 -1.611 2.353", "O 0.091 -3.231 0.134", "Zn 1.558 -0.163 -3.068", "Zn -1.575 2.875 1.266", "Zn -0.004 3.062 -1.992", "Zn 0.008 -3.083 -1.973", "Zn -1.544 -3.263 1.256", "Sn -3.042 -0.270 2.323", "Sn 3.081 -0.263 2.334", "O 2.901 2.812 0.105", "O -0.061 -0.144 -4.184"], "other_forms": [{"energy_over_it_eV": 0.38, "site": "O 8d, beside 2 Zn and 2 Sn", "point_group": "1", "keeps_the_site's_symmetry": true, "dopant's_move_ang": 0.24, "bonds_ang": ["Sn 2.005", "Zn 2.021", "Sn 2.392", "Zn 2.542"]}]}, "lattice_strain": {"method": "r²SCAN in VASP 6.6.1 (our patched build): the doped cell's stress, less the undoped cell's and corrected for the plane waves' cutoff and the forces left on its atoms, over the host's stiffness. This is the strain that would free the cell, to first order, averaged over the dopant's orientations. It includes the free carriers' own effect. The bands below are at the undoped lattice, and the gap's further change is the undoped host's under this strain, in r²SCAN.", "known_error": "Against measured lattices, for 17 dopants in Si, Ge, diamond, GaAs, GaSb and two oxides, the median error in the strain over the dopants' density was 0.25 Å³, or 9%, with every sign right, which passed our check. In those oxides, Nb's in SrTiO₃ was 1% too large, and Sn's in In₂O₃ 37% too small. It has no layered host.", "mean_linear_strain_percent": 0.139, "by_axis_percent": {"across c": 0.064, "along c": 0.29}, "linear_strain_over_the_dopants'_density_ang3": 1.81, "gap's_further_change_eV": -0.022}, "bands": {"method": "Each method is a self-consistent run in VASP 6.6.1 (our patched build) on the structure above, with a Gaussian smearing of 0.08 eV and no spin–orbit coupling. Our own script unfolds its orbitals by projecting them on the host's Bloch states. A doped cell's band edge is where most of the weight of the host's edge state has gone, so the dopant's own states may lie in the gap beyond it. Where the dopant splits degenerate states, an edge or valley is the mean of those that fold onto one k-point of the cell. Changes are from the same cell with no dopant, and an edge's own shift is against the mean potential at the cores of the host's atoms beyond the dopant's neighbours. A share on an atom is that of the weight within all the atoms' spheres. Carriers count as free where over half of their orbital (or 35%, if that gives a whole number of them) lies on the host's few states nearest the edge, or nearly all on its nearest dozen, and the edge itself holds some. Two filled orbitals that share one such state evenly count as one. The plane waves reach 430 eV, with the PAW files H_GW, O_GW, Sn_d and Zn_GW. The undoped host's Fermi surface for that many carriers comes from fine k-meshes of its primitive cell, in the same method, at 0 K, and gives the rigid bands' values. The unfolded band's shift and slope at one pair of k-points then give the values with the dopant, and those with the same carriers in a uniform background in its place. Those points lie away from the array's Bragg planes, on HSE06's surface for the nearest of 0.5, 1, 2 or 3 carriers in the cell. An ordered array also slows an orbital just by mixing in the host's states that it folds nearby, as a random alloy wouldn't. So the slope is divided by that which the same mixture of up to 14 of the nearest would have in the rigid bands. The Fermi level and the edges keep the array's repulsion between those states, except among nearly level ones, whose mean is taken. The optical mass is ne²/ε₀ωp², with ωp unscreened, so a measured plasma edge lies lower by about √ε∞. It has no enhancement by phonons. None of these functionals has the carriers' dynamical screening, which narrows a real doped crystal's gap, and only the hybrid has part of their exchange. The absorption edge is the lowest vertical transition that the carriers don't block, whether or not it's allowed, with no excitons or band tails. The band that holds no carriers is taken to shift as its edge does. The array folds host states near the conduction edge onto each other, and the dopant's self-consistent potential mixes them. The scattering potential is the root-mean-square matrix element between those that first become nearly level, about 1.11 eV from the edge and 0.63 Å⁻¹ apart, times the cell's volume. Where a second band is nearly level at the same wavevector, the mean includes the element with it too, which may be zero by symmetry. In the Born approximation the rate of scattering between them goes as its square. It isn't a mobility, and says nothing of scattering between other states. It's left out where the dopant mixes them strongly with further levels.", "known_error": "The masses missed our check against measured plasma energies: for 10 pairs of host and dopant, HSE06's median error was 32%, and the meta-GGAs' 19 to 34%. In HSE06, Mo in In₂O₃ got no mass, and counts as a miss. P in Ge was within 1%, Sn in In₂O₃ about 10% too light, C in GaAs 45% too heavy, and Nb in SrTiO₃ 65% too light. Two labs' masses for Al in ZnO themselves differ by a factor of 1.8. The rise of the absorption edge, or of the Fermi level over the valence edge, missed our check: for 10 donors in oxides and GaN, HSE06's was always above the measured one, by a median of 0.24 eV, or 82%, and the meta-GGAs' by 0.23 to 0.29 eV. It had the right order in 39 of the 41 pairs of one lab's samples that differ by over 0.05 eV. The gap's narrowing by carriers missed our check: for Si in β-Ga₂O₃ and Zn in GaAs, HSE06 gave only about 12% of that inferred from measurements, and the meta-GGAs about 5%. In our tests on F in ZnO and Al in Si, a cutoff of 620 eV with finer grids moved the meta-GGAs' change of gap, Fermi level and mass by at most 1%. For Al in 54 atoms of Si, a finer k-mesh moved HSE06's by 3%, 1% and under 1%. The array's shape matters. For 147 dopants in two shapes of cell, scaled to one concentration, r²SCAN's change of gap differed by a median of 0.012 eV (28% of it), and for one in ten by over 0.04 eV, or more than its own size. Between two shapes of cell, for 120 donors and acceptors in r²SCAN, the dopant's effect on the Fermi level differed by a median of 0.006 eV (2% of its depth), and for one in ten by over 0.04 eV (9%). Its effect on the mass differed by under 4% of the mass for nine in ten. ", "r²SCAN, a meta-GGA": {"k_mesh": "3×3×3, through Γ", "spin": "It was run without spin.", "outcome": "Each dopant gives 1 free electron to the host's conduction band, or 7.7×10²⁰ cm⁻³.", "undoped_gap_eV": 2.006, "gap_change_eV": 0.13, "conduction_edge": {"shift_eV": 0.113, "weight_kept_percent": 96, "on_the_dopant_percent": 1.4}, "valence_edge": {"shift_eV": -0.018, "weight_kept_percent": 94, "on_the_dopant_percent": 0.0}, "free_electrons": {"with_the_dopant": {"fermi_level_above_the_conduction_edge_eV": 0.818, "fermi_level_above_the_valence_edge_eV": 2.954, "absorption_edge's_rise_eV": 0.941, "optical_mass_in_electron_masses": 0.472, "unscreened_plasma_energy_eV": 1.5}, "undoped_in_a_uniform_background": {"gap_change_eV": -0.01, "fermi_level_above_the_conduction_edge_eV": 0.969, "absorption_edge's_rise_eV": 0.952, "optical_mass_in_electron_masses": 0.398, "unscreened_plasma_energy_eV": 1.64}, "undoped_with_rigid_bands": {"fermi_level_above_the_conduction_edge_eV": 0.966, "absorption_edge's_rise_eV": 0.959, "optical_mass_in_electron_masses": 0.399, "optical_mass_by_axis": {"across c": 0.396, "along c": 0.403}, "unscreened_plasma_energy_eV": 1.63, "states_at_the_fermi_level_per_eV_cm3": 1.5e+21}, "rigid_bands'_change_with_spin_orbit_coupling": {"fermi_level's_depth_eV": 0.0, "optical_mass_percent": 0}}, "band_at_the_fermi_surface": {"slope_over_the_undoped_band's": 0.84, "with_only_the_seven_nearest_put_down_to_the_array": 0.84, "with_the_array's_own_slowing": 0.79, "weight_kept_percent": 86, "on_the_dopant_percent": 0.6, "mostly_in_its_shell": "s", "on_the_replaced_atom_when_undoped_percent": 0.8}, "scattering_potential_for_electrons_eV_ang3": 140.0, "notes": ["The dopant's effect on the Fermi level's depth is uncertain. Against the uniform background it's -0.15 eV by the sampled k-points, but -0.10 eV by the two cells' own k-meshes, of a depth of 0.82 eV."]}, "TASK, a meta-GGA made for band gaps": {"k_mesh": "3×3×3, through Γ", "spin": "It was run without spin.", "outcome": "Each dopant gives 1 free electron to the host's conduction band, or 7.7×10²⁰ cm⁻³.", "undoped_gap_eV": 2.894, "gap_change_eV": 0.09, "conduction_edge": {"shift_eV": 0.071, "weight_kept_percent": 97, "on_the_dopant_percent": 1.1}, "valence_edge": {"shift_eV": -0.02, "weight_kept_percent": 94, "on_the_dopant_percent": 0.0}, "free_electrons": {"with_the_dopant": {"fermi_level_above_the_conduction_edge_eV": 0.732, "fermi_level_above_the_valence_edge_eV": 3.716, "absorption_edge's_rise_eV": 0.813, "optical_mass_in_electron_masses": 0.522, "unscreened_plasma_energy_eV": 1.43}, "undoped_in_a_uniform_background": {"gap_change_eV": -0.028, "fermi_level_above_the_conduction_edge_eV": 0.893, "absorption_edge's_rise_eV": 0.855, "optical_mass_in_electron_masses": 0.414, "unscreened_plasma_energy_eV": 1.6}, "undoped_with_rigid_bands": {"fermi_level_above_the_conduction_edge_eV": 0.888, "absorption_edge's_rise_eV": 0.878, "optical_mass_in_electron_masses": 0.416, "optical_mass_by_axis": {"across c": 0.414, "along c": 0.421}, "unscreened_plasma_energy_eV": 1.6, "states_at_the_fermi_level_per_eV_cm3": 1.6e+21}}, "band_at_the_fermi_surface": {"slope_over_the_undoped_band's": 0.8, "with_only_the_seven_nearest_put_down_to_the_array": 0.79, "with_the_array's_own_slowing": 0.72, "weight_kept_percent": 81, "on_the_dopant_percent": 0.7, "mostly_in_its_shell": "s", "on_the_replaced_atom_when_undoped_percent": 0.8}, "scattering_potential_for_electrons_eV_ang3": 130.0, "notes": ["The dopant's effect on the Fermi level's depth is uncertain. Against the uniform background it's -0.16 eV by the sampled k-points, but -0.09 eV by the two cells' own k-meshes, of a depth of 0.73 eV."]}, "LAK, a meta-GGA made for gaps and bonding": {"k_mesh": "3×3×3, through Γ", "spin": "It was run without spin.", "outcome": "Each dopant gives 1 free electron to the host's conduction band, or 7.7×10²⁰ cm⁻³.", "undoped_gap_eV": 2.267, "gap_change_eV": 0.124, "conduction_edge": {"shift_eV": 0.108, "weight_kept_percent": 97, "on_the_dopant_percent": 1.3}, "valence_edge": {"shift_eV": -0.017, "weight_kept_percent": 94, "on_the_dopant_percent": 0.0}, "free_electrons": {"with_the_dopant": {"fermi_level_above_the_conduction_edge_eV": 0.803, "fermi_level_above_the_valence_edge_eV": 3.194, "absorption_edge's_rise_eV": 0.92, "optical_mass_in_electron_masses": 0.474, "unscreened_plasma_energy_eV": 1.5}, "undoped_in_a_uniform_background": {"gap_change_eV": -0.004, "fermi_level_above_the_conduction_edge_eV": 0.947, "absorption_edge's_rise_eV": 0.937, "optical_mass_in_electron_masses": 0.399, "unscreened_plasma_energy_eV": 1.63}, "undoped_with_rigid_bands": {"fermi_level_above_the_conduction_edge_eV": 0.945, "absorption_edge's_rise_eV": 0.939, "optical_mass_in_electron_masses": 0.399, "optical_mass_by_axis": {"across c": 0.398, "along c": 0.403}, "unscreened_plasma_energy_eV": 1.63, "states_at_the_fermi_level_per_eV_cm3": 1.5e+21}}, "band_at_the_fermi_surface": {"slope_over_the_undoped_band's": 0.84, "with_only_the_seven_nearest_put_down_to_the_array": 0.84, "with_the_array's_own_slowing": 0.79, "weight_kept_percent": 86, "on_the_dopant_percent": 0.6, "mostly_in_its_shell": "s", "on_the_replaced_atom_when_undoped_percent": 0.8}, "scattering_potential_for_electrons_eV_ang3": 130.0, "notes": ["The dopant's effect on the Fermi level's depth is uncertain. Against the uniform background it's -0.14 eV by the sampled k-points, but -0.09 eV by the two cells' own k-meshes, of a depth of 0.80 eV."]}, "no_result": {"HSE06": "It wasn't run in this cell."}, "agreement": "The methods agree on the number of free carriers. At the undoped lattice the gap widens in r²SCAN, TASK and LAK. Against the rigid bands', the optical mass rises in r²SCAN, TASK and LAK."}, "run_times": ["PBEsol relaxation of a doped cell in VASP, 12 runs (56 atoms): 254 to 620 s each on 8 vCPUs (AMD EPYC, Intel Xeon).", "r²SCAN relaxation of a doped cell in VASP, 6 runs (56 to 112 atoms): 1,867 to 10,951 s each on 32 vCPUs (AMD EPYC, Intel Xeon).", "r²SCAN bands of the doped cell in VASP (112 atoms): 2,462 s on 32 vCPUs (Intel Xeon).", "r²SCAN bands of the undoped cell in VASP (112 atoms): 1,622 s on 32 vCPUs (AMD EPYC).", "r²SCAN bands of the undoped cell with carriers in a uniform background in VASP (112 atoms): 1,968 s on 32 vCPUs (AMD EPYC).", "TASK bands of the doped cell in VASP (112 atoms): 3,496 s on 32 vCPUs (AMD EPYC).", "TASK bands of the undoped cell in VASP (112 atoms): 1,733 s on 32 vCPUs (Intel Xeon).", "TASK bands of the undoped cell with carriers in a uniform background in VASP (112 atoms): 1,496 s on 32 vCPUs (Intel Xeon).", "LAK bands of the doped cell in VASP (112 atoms): 1,978 s on 32 vCPUs (AMD EPYC).", "LAK bands of the undoped cell in VASP (112 atoms): 1,839 s on 32 vCPUs (AMD EPYC).", "LAK bands of the undoped cell with carriers in a uniform background in VASP (112 atoms): 2,019 s on 32 vCPUs (AMD EPYC).", "r²SCAN stress of the doped cell in VASP (112 atoms): 4,444 s on 32 vCPUs (AMD EPYC).", "r²SCAN stress of the undoped cell in VASP (112 atoms): 1,840 s on 32 vCPUs (Intel Xeon)."]}